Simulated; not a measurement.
{"formula": "CaRh3Ge2", "space_group": "P6/mmm", "property": "relaxed structure and formation energy", "method": {"name": "r²SCAN", "program": "dft", "known_error": "On alloys and other crystals with few anions or none in our tests, it missed measured formation enthalpies by 0.05 eV per atom and volumes by 1.5% on average. Its competing phases and elements may have used one too. Put on one zero, their energies agreed within 0.13 meV per atom in nine of ten, but about one magnetic run in fifty ended in another state."}, "notes": ["A learned potential took the relaxation's first steps, and DFT finished it. No distortion of lower symmetry was looked for, except any that an order of spins or orbitals brings, so the crystal may be unstable against one.", "The hull is built from a list of measured and predicted phases of these elements, in the same method. Most of those were relaxed by a learned potential and then loosely by DFT, which in a few left the potential's cell as it was.", "In our tests the cohesive energies of 22 transition metals missed by 0.4 eV per atom on average, and a compound carries its elements' errors in proportion.", "The states at the Fermi level are averaged over about 0.1 eV.", "The formation energy is relative to fcc Ca, fcc Rh and diamond Ge."], "structure": {"cell": {"a": 5.635, "c": 3.715}, "sites": [["Ca", "1a", 0, 0, 0], ["Rh", "3g", 0.5, 0, 0.5], ["Ge", "2c", "1/3", "2/3", 0]], "relaxed_in": "r²SCAN", "before_relaxation": {"source": "a calculated one from the Open Quantum Materials Database", "space_group": "P6/mmm", "cell": {"a": 5.695, "c": 3.745}, "sites": [["Ca", "1a", 0, 0, 0], ["Rh", "3g", 0.5, 0, 0.5], ["Ge", "2c", "1/3", "2/3", 0]]}}, "values": {"formation_energy_eV_per_atom": -0.759, "energy_above_hull_meV_per_atom": 11, "cohesive_energy_eV_per_atom": 5.12, "band_gap_eV": 0.0, "states_at_fermi_level_per_eV_per_atom": 0.36, "unenhanced_sommerfeld_coefficient_mJ_per_K2_per_mol_of_atoms": 0.84, "density_g_per_cm3": 8.03, "volume_Å3_per_atom": 17.03, "magnetic_order": "none", "dimensions_of_bonding": 3, "is_polar": false, "nearest_neighbours_Å": {"Rh–Ge": 2.47, "Ca–Ge": 3.25}, "neighbours": {"Ca": "6 Ge at 3.25 Å, 12 Rh at 3.37 Å and 2 Ca at 3.71 Å", "Rh": "4 Ge at 2.47 Å, 4 Rh at 2.82 Å and 4 Ca at 3.37 Å", "Ge": "6 Rh at 2.47 Å, 3 Ca at 3.25 Å and 3 Ge at 3.25 Å"}, "lowest_mixture_of_other_formulas": [{"formula": "Ca5Rh19Ge12", "space_group": "P-62m", "share_of_atoms": 0.621, "formation_energy_eV_per_atom": -0.751, "structure_is_by_analogy": true}, {"formula": "Ca4Rh9Ge5", "space_group": "R-3m", "share_of_atoms": 0.207, "formation_energy_eV_per_atom": -0.743, "structure_is_by_analogy": true}, {"formula": "CaRh2Ge2", "space_group": "I4/mmm", "share_of_atoms": 0.172, "formation_energy_eV_per_atom": -0.867, "structure_is_from": "the Materials Project"}], "energy_above_that_mixture_meV_per_atom": 10}, "notes_on_the_results": {"notes": ["The crystal lies 11 meV per atom above another structure of this formula, one from our own calculations in space group Imma. That structure has a formation energy of −0.770 eV per atom and 16.9 Å³ per atom, and is listed with 12 atoms in its primitive cell. On its own mesh of k-points, that structure's gap is zero in r²SCAN.", "The relaxed crystal is itself among the listed phases, one from OQMD.", "No lower state came from starting with parallel spins."]}, "run_times": {"relaxation_and_ground_state": ["The learned potential PET-MAD, first guess at the structure, which DFT may not use (6 atoms): 11 s on 4 vCPUs (Intel Xeon).", "r²SCAN single point, 5 runs (6 atoms): from 8 s (490 k-points, light settings) to 15 s (1,053 k-points) on 4 vCPUs (AMD EPYC), summing to 57 s.", "r²SCAN relaxation (6 atoms, 490 k-points, 5 steps): 14 s on 4 vCPUs (AMD EPYC).", "r²SCAN single point with band energies (6 atoms, 539 k-points, bands at 190 k-points): 14 s on 4 vCPUs (AMD EPYC).", "Together these used 6.4 vCPU-minutes."]}}